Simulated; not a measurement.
{"formula": "AuBe5", "space_group": "F-43m", "property": "Mössbauer parameters", "of": {"nucleus": "197Au"}, "method": {"name": "r²SCAN", "program": "dft", "known_error": "In our tests on ten salts, and no alloy, its splittings missed the measured ones by 0.4 mm/s on average, and by as much where they were small."}, "notes": ["The parameters are for atoms at rest. They are calculated with harder PAW data than usual. Velocities are for the γ ray of 77.3 keV.", "The values leave out spin–orbit coupling."], "values": {"sites": {"Au": {"isomer_shift_mm_per_s": null, "quadrupole_splitting_mm_per_s": 0}}}, "structure": {"cell": {"a": 6.099}, "sites": [["Au", "4a", 0, 0, 0], ["Be", "4c", 0.25, 0.25, 0.25], ["Be", "16e", 0.6247, 0.6247, 0.6247]], "relaxed_in": "r²SCAN", "starting_structure": "a measured one from the Crystallography Open Database"}, "ground_state": {"method": "r²SCAN", "program": "dft", "energy_above_hull_meV_per_atom": 0, "magnetic_order": "none"}, "notes_on_the_results": {"notes": ["At Au the isomer shift comes out as +2.39 mm/s.", "By Löwdin's projections, Au's d orbitals hold 9.33 electrons. These counts move charge from anions to cations, so they compare only between sites with like neighbours, and to about 0.03 electron.", "The isomer shift is against a source in Pt, from the density at the nucleus by a straight line that is fitted to the measured shifts of 12 sites. It misses those by nearly a fifth of their range, so the shift isn't given as a value."]}, "run_times": {"this_property": ["r²SCAN single point with electric field gradients, 2 runs (6 atoms, 800 eV cutoff): 9 s (15×15×15 k-mesh) and 12 s (19×19×19 k-mesh) on 4 vCPUs (AMD EPYC).", "r²SCAN single point (6 atoms, 12×12×12 k-mesh): 4 s on 4 vCPUs (AMD EPYC).", "Together these used 1.7 vCPU-minutes."]}}